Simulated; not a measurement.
{"formula": "Nb2Ni9Au", "space_group": "P4/mmm", "property": "electric field gradients and quadrupole couplings", "method": {"name": "r²SCAN", "program": "our DFT code", "known_error": "These runs use's own PAW data, which differ from the ground state's."}, "notes": ["The gradients are for atoms at rest. Vzz is the tensor's principal value of largest size. A coupling is the size of eQVzz/h, for the isotope's tabulated quadrupole moment Q (Stone, IAEA, INDC(NDS)-0833, 2021). A site's number counts its element's sites in the structure's order.", "Spin–orbit coupling is left out, which can move the gradients at and beside Au. In our tests it moved some heavy elements' by next to nothing, and Bi's in Bi₂Se₃ by over half."], "caution": "Some of these results are doubtful; see the notes after them.", "structure": {"cell": {"a": 3.644, "c": 10.938}, "sites": [["Nb", "2g", 0, 0, 0.3289], ["Ni", "1c", 0.5, 0.5, 0], ["Ni", "2e", 0, 0.5, 0.5], ["Ni", "2h", 0.5, 0.5, 0.3376], ["Ni", "4i", 0, 0.5, 0.1736], ["Au", "1a", 0, 0, 0]], "relaxed_in": "r²SCAN", "starting_structure": "a guess, made by putting other elements into a known structure and scaling its cell"}, "values": {"sites": {"Nb": {"Vzz_1e21_V_per_m2": 0.71, "asymmetry": 0.0, "isotope": "93Nb", "quadrupole_coupling_size_MHz": 5.53, "highest_NQR_line_MHz": 0.921}, "Ni1": {"Vzz_1e21_V_per_m2": 1.1, "asymmetry": 0.0, "isotope": "61Ni", "quadrupole_coupling_size_MHz": 4.33, "highest_NQR_line_MHz": 2.16}, "Ni2": {"Vzz_1e21_V_per_m2": -2.58, "asymmetry": 0.08, "isotope": "61Ni", "quadrupole_coupling_size_MHz": 10.1, "highest_NQR_line_MHz": 5.05}, "Ni3": {"Vzz_1e21_V_per_m2": -3.83, "asymmetry": 0.0, "isotope": "61Ni", "quadrupole_coupling_size_MHz": 15.0, "highest_NQR_line_MHz": 7.5}, "Ni4": {"Vzz_1e21_V_per_m2": -2.22, "asymmetry": 0.47, "isotope": "61Ni", "quadrupole_coupling_size_MHz": 8.69, "highest_NQR_line_MHz": 4.5}, "Au": {"Vzz_1e21_V_per_m2": -1.53, "asymmetry": 0.0, "Vzz_axis": "along c", "isotope": "197Au", "quadrupole_coupling_size_MHz": 20.3, "highest_NQR_line_MHz": 10.1}}}, "ground_state": {"method": "r²SCAN", "program": "our DFT code", "energy_above_hull_meV_per_atom": 53, "magnetic_order": "none", "kind_of_order_is_decided_in_this_method": false}, "notes_on_the_results": {"notes": ["By Löwdin's projections in our DFT code, Au's d orbitals hold 9.69 electrons, and dxy + dx²−y² − (dxz + dyz)/2 − dz² is −0.01, with z along the axis of Vzz. These counts move charge from anions to cations, so they compare only between sites with like neighbours, and to about 0.03 electron. A positive imbalance makes Vzz more positive, but uneven p orbitals, which aren't counted, often outweigh it.", "The gradient at Au is less sure than the known error says. Those of linear gold(I) were 11 to 38% too small, and those of square-planar gold(III) up to 1.9 mm/s off, most of all where the measured one is near zero.", "The gradient at Ni1, Ni2, Ni3 and Ni4 is less sure than the known error says. In our repeats of gradients over 0.3 × 10²¹ V/m² that passed our other checks, our DFT code's and VASP's sizes differed by over a quarter at 17 of 48 sites of Ni, against 4% of the sites of most other elements.", "At Nb, Ni1, Ni2, Ni3 and Ni4, a coarser mesh of k-points may change the gradient by up to a quarter, or by 0.04 × 10²¹ V/m² where it is small."]}, "run_times": {"this_property": ["Our DFT code, r²SCAN single point with electric field gradients (12 atoms, 1,296 k-points): 99 s on 4 vCPUs (Intel Xeon).", "Our DFT code, r²SCAN single point with electric field gradients on a coarser k-mesh as a check (12 atoms, 588 k-points): 40 s on 4 vCPUs (Intel Xeon).", "Our DFT code, r²SCAN single point (12 atoms, 784 k-points): 52 s on 4 vCPUs (AMD EPYC).", "Together these used 13 vCPU-minutes."]}}